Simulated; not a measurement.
{"formula": "Zr3Zn3N", "space_group": "Fd-3m", "property": "dilute substitutional solute", "of": {"solute": "Al"}, "method": {"name": "r²SCAN supercell, relaxed in a fixed cell and corrected for its strain", "program": "dft", "known_error": "In pure non-magnetic metals, plain r²SCAN missed 22 measured heats of solution by 0.13 eV on average and up to 0.5, 32 changes of volume by 0.6 Å³ and up to 3.8, with transition metals' the worst, and 18 bindings with a vacancy by 0.07 eV and up to 0.2, and all three heats at saturation were 0.3 to 0.7 eV too high; no compound was checked."}, "notes": ["One atom of Al took the place of one of Zn or Zr or N in a supercell of 56 atoms that repeats every 8.5 Å, and the atoms were relaxed in the fixed cell. Each of four unlike sites was calculated.", "An element's sites are numbered in the order in which the structure lists them."], "structure": {"origin_choice": 2, "cell": {"a": 12.081}, "sites": [["Zr", "48f", 0.4377, 0.125, 0.125], ["Zn", "16c", 0, 0, 0], ["Zn", "32e", 0.2051, 0.2051, 0.2051], ["N", "16d", 0.5, 0.5, 0.5]], "relaxed_in": "r²SCAN", "starting_structure": "a calculated one from the Materials Project"}, "values": {"replaces": "Zn", "site": ["Zn", "32e", 0.2051, 0.2051, 0.2051], "heat_of_solution_from_its_element_eV": -0.87, "chemical_potential_of_the_replaced_atom_for_that_heat_from_its_element_eV": -0.44, "heat_of_solution_at_saturation_eV": -0.08, "change_of_volume_Å3_per_solute_atom": 1.8}, "ground_state": {"method": "r²SCAN", "program": "dft", "energy_above_hull_meV_per_atom": 0, "magnetic_order": "none"}, "notes_on_the_results": {"notes": ["Its heat of solution on Zn2 is −0.87 eV, counted from fcc Al (space group Fm-3m), so dissolving it gives off heat. That is for the growth of the host that favours the solute most, with a chemical potential, counted from the element at 0 K, of −0.44 eV for Zn, in equilibrium with solid Zr₃ZnN from the Materials Project. The heat would be −0.85 eV on Zn1, 0.88 eV on Zr and 2.44 eV on N, in the growth that favours each. So those differences needn't be site preferences. The Al prefers the site of Zn2 to that of Zr by 2.22 eV where the host is grown poorest in Zn or N, and the site of Zn2 to that of Zr by 1.51 eV where it is poorest in Zr. At saturation the heat on Zn2 is −0.08 eV, with chemical potentials, counted from the elements at 0 K, of −0.76 eV for Al and −0.41 eV for Zn, in equilibrium with solid ZrN from our own calculations, solid Zr₃AlN from the Materials Project and solid Zr₂ZnAl₃ from the Materials Project. That heat depends on how stable solid ZrN really is, for which only a predicted structure was used. With little or no cost even then, it may dissolve far beyond the dilute limit, or form a compound that isn't listed.", "With the Al on Zn2, relaxing moves the nearest atoms: 6 Zn by 0.01 Å outwards; 3 Zr by 0.01 Å inwards. The Al stays on the site, and as nearest neighbours has 6 Zn at 2.60 to 2.74 Å and 3 Zr at 2.91 Å. By the cell's stress and the host's bulk modulus, each atom of Al would swell the crystal by 1.8 Å³, or 11% of a mean atom's volume. This state has no moments, and no run started with one on the solute.", "On Zn1 the Al would change the volume by +1.9 Å³, and has 6 Zn at 2.62 Å and 6 Zr at 3.12 Å. On Zr it would change the volume by −4.2 Å³, and has 2 N at 2.15 Å. On N it would change the volume by +20.9 Å³, and has 6 Zr at 2.54 Å.", "No site between the atoms was calculated. Each cell was relaxed again after the Al had been pushed 0.3 Å off its place, so that no symmetry could hold it. That gained no more than 0.02 eV. A lower form may still have been missed. Zero-point motion and the entropy of vibrations are left out."]}, "run_times": {"this_property": ["Choice of a supercell: 2 s on 16 vCPUs (AMD EPYC).", "r²SCAN single point, 3 runs (28 atoms, 400 k-points): 23 to 24 s each on 16 vCPUs (AMD EPYC), summing to 71 s.", "r²SCAN relaxation in a fixed cell, 12 runs (56 atoms, 25 k-points): from 20 s (3 steps) to 85 s (6 steps) on 16 vCPUs (AMD EPYC), summing to 9.9 min.", "r²SCAN single point, 8 runs (56 atoms): from 46 s (25 k-points, spin-polarised) to 3.0 min (200 k-points) on 16 vCPUs (AMD EPYC), summing to 15 min.", "Together these used 6.9 vCPU-hours.", "Its runs, timed or not, include those on the perfect crystal, but not any shared ones behind its elements' energies and its competing phases."]}}